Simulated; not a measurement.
{"formula": "SrCaMgSi2O7", "space_group": "P2_1", "property": "band gap under pressure", "method": {"name": "r²SCAN, from cells of slightly less and more volume with the shape and atoms relaxed, at 0 K", "program": "dft", "known_error": "In our tests of r²SCAN on nine mostly stiff crystals without moments, the gap's dE/d ln V was on average 1.0 eV from the measured one and its dE/dP 7 meV per GPa, though a soft crystal's error per GPa can be many times that."}, "notes": ["The remaining notes are on the crystal's structure and ground state.", "The gap in r²SCAN is typically 20 to 30% too narrow, by our tests."], "structure": {"cell": {"a": 5.075, "b": 7.948, "c": 7.895, "beta": 91.08}, "sites": [["Sr", "2a", 0.0132, 0, 0.0874], ["Ca", "2a", -0.005, 0.6573, 0.4153], ["Mg", "2a", 0.4963, 0.8335, 0.7464], ["Si", "2a", 0.4296, 0.4766, 0.6015], ["Si", "2a", 0.4448, 0.1958, 0.8803], ["O", "2a", 0.2395, 0.696, 0.1216], ["O", "2a", 0.255, 0.9834, 0.3997], ["O", "2a", 0.2777, 0.4168, 0.429], ["O", "2a", 0.2941, 0.0247, 0.8207], ["O", "2a", 0.2835, 0.6486, 0.6606], ["O", "2a", 0.3112, 0.2546, 0.056], ["O", "2a", 0.3258, 0.3344, 0.7402]], "relaxed_in": "r²SCAN", "starting_structure": "a calculated one from the Materials Project"}, "values": {"gap_slope_with_pressure_meV_per_GPa": 44.5, "gap_slope_with_log_volume_eV": -4.13, "least_direct_gap_slope_with_log_volume_eV": -4.02, "hydrostatic_bulk_modulus_GPa": 92.8}, "ground_state": {"method": "r²SCAN", "program": "dft", "energy_above_hull_meV_per_atom": 11, "band_gap_eV": 5.25, "magnetic_order": "none"}, "notes_on_the_results": {"notes": ["With 2% less and more volume (steps of 0.02 in ln V), and the shape and atoms relaxed, the pressure changes by +1.94 and −1.77 GPa, which is a bulk modulus of 92.8 GPa. Each 1% of volume changes a by 0.41%, b by 0.33% and c by 0.26%, and the angles too.", "The r²SCAN gap changes by +81 meV when squeezed and by −84 meV when stretched, so dE/d ln V is −4.13 eV and dE/dP is 44.5 meV per GPa.", "The least direct gap changes by +79 meV when squeezed and by −82 meV when stretched, so its dE/d ln V is −4.02 eV and its dE/dP is 43.4 meV per GPa."]}, "run_times": {"this_property": ["r²SCAN relaxation in a fixed cell, 7 runs (24 atoms, 128 k-points): from 32 s (3 steps) to 60 s (6 steps) on 16 vCPUs (AMD EPYC), summing to 5.6 min.", "r²SCAN single point with band energies, 3 runs (24 atoms): from 19 s (45 k-points, bands at 52 k-points) to 22 s (36 k-points, bands at 56 k-points) on 16 vCPUs (AMD EPYC), summing to 60 s.", "Together these used 1.8 vCPU-hours."]}}